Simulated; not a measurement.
{"formula": "MnSnO3", "space_group": "Pnma", "property": "band gap and magnetic moments under pressure", "method": {"name": "r²SCAN+U (U = 1.7 eV on Mn), from cells of slightly less and more volume with the shape and atoms relaxed, at 0 K", "program": "dft", "known_error": "In our tests of r²SCAN on nine mostly stiff crystals without moments, the gap's dE/d ln V was on average 1.0 eV from the measured one and its dE/dP 7 meV per GPa, though a soft crystal's error per GPa can be many times that, and those tests say nothing of a magnet's slopes."}, "notes": ["The slopes leave out spin–orbit coupling, which can change them.", "The remaining notes are on the crystal's structure and ground state.", "In our tests on oxides of divalent Mn or Ni, the gap in r²SCAN with a U was mostly too narrow, by up to 1.8 eV.", "r²SCAN+U can choose the wrong magnetic order, or give one to a crystal that really has none."], "caution": "The crystal's structure or ground state is in some doubt; see the notes after the results.", "values": {"gap_slope_with_pressure_meV_per_GPa": 20.4, "gap_slope_with_log_volume_eV": -3.7, "least_direct_gap_slope_with_log_volume_eV": -4.67, "log_moment_slope_with_log_volume": 0.08, "hydrostatic_bulk_modulus_GPa": 181}, "measured": ["Measured: bulk modulus 196 GPa (perovskite, high-pressure phase, extrapolated to zero pressure, diamond-anvil powder XRD)."], "structure": {"cell": {"a": 5.494, "b": 7.812, "c": 5.354}, "sites": [["Mn", "4c", 0.0452, 0.25, 0.4924], ["Sn", "4a", 0, 0, 0], ["O", "4c", 0.4326, 0.25, 0.6255], ["O", "8d", 0.1858, 0.5669, 0.6811]], "relaxed_in": "r²SCAN+U (U = 1.7 eV on Mn)", "starting_structure": "a calculated one from the Open Quantum Materials Database"}, "ground_state": {"method": "r²SCAN+U", "program": "dft", "energy_above_hull_meV_per_atom": 28, "band_gap_eV": 1.62, "band_gap_with_spin_orbit_eV": 1.63, "magnetic_order": "antiferromagnetic"}, "notes_on_the_results": {"notes": ["With 2% less and more volume (steps of 0.02 in ln V), and the shape and atoms relaxed, in the same magnetic order, the pressure changes by +3.78 and −3.47 GPa, which is a bulk modulus of 181 GPa. Each 1% of volume changes a by 0.26%, b by 0.38% and c by 0.36%.", "The r²SCAN+U gap changes by +74 meV when squeezed and by −74 meV when stretched, so dE/d ln V is −3.70 eV and dE/dP is 20.4 meV per GPa.", "The least direct gap changes by +93 meV when squeezed and by −94 meV when stretched, so its dE/d ln V is −4.67 eV and its dE/dP is 25.8 meV per GPa.", "The integral of the spin density's size, which is 0.98 μB per atom, changes by −0.17% when squeezed and by +0.17% when stretched, so d ln m/d ln V is 0.08.", "The remaining notes are on the crystal's structure and ground state.", "Another structure of this formula, a measured one (COD 1004021) in space group R-3, lies 26 meV per atom below the crystal."]}, "run_times": {"this_property": ["r²SCAN+U relaxation in a fixed cell, 6 runs (20 atoms, 180 k-points, spin-polarised): from 17 s (1 step) to 72 s (4 steps) on 16 vCPUs, summing to 3.9 min.", "r²SCAN+U single point with band energies, 3 runs (20 atoms, 180 k-points, spin-polarised): from 14 s to 48 s (both of those: bands at 69 k-points) on 16 vCPUs, summing to 77 s.", "Together these used 83 vCPU-minutes."]}}